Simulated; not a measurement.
{"formula": "KCuTcCl6", "space_group": "P-31c", "property": "effective masses", "method": {"name": "r²SCAN+rVV10 without spin–orbit coupling or phonons, as the bare bands' conductivity masses, averaged over each edge's carriers at 300 K", "program": "The DFT code and BoltzTraP2 26.3.1"}, "notes": ["A carrier's mass is the harmonic mean over directions.", "The distance to the next band is the least at one k-point, among the states within 0.1 eV of the edge.", "The masses are averaged over magnetic domains.", "The moments are held in their order, which a real crystal may have lost at 300 K. Another order, even of nearly the same energy, can halve or double a heavy mass.", "Values are capped at 50 mₑ. A heavier mass is only rough, and the interpolation's noise can make it far too light.", "The remaining notes are on the crystal's structure and ground state.", "r²SCAN binds monovalent Cu in halides too weakly against divalent Cu and the metal, by 0.3 to 0.5 eV for each Cu atom in our tests against measurement. So it makes the real CuCl, CuBr and CuI unstable, and halides with less Cu too stable.", "Without a U, the gap in r²SCAN+rVV10 of a compound with moments on an open d shell can be several times too narrow.", "r²SCAN+rVV10 can choose the wrong magnetic order, or give one to a crystal that really has none."], "caution": "Some of these results are doubtful; see the notes after them.", "structure": {"cell": {"a": 6.317, "c": 13.496}, "sites": [["K", "2b", 0, 0, 0], ["Cu", "2c", "1/3", "2/3", 0.25], ["Tc", "2d", "2/3", "1/3", 0.25], ["Cl", "12i", 0.0143, 0.3724, 0.6497]], "relaxed_in": "r²SCAN+rVV10", "starting_structure": "a calculated one from the Alexandria database"}, "values": {"electron_mass_mₑ": 6.8, "electron_masses_by_direction_mₑ": {"in the ab plane": 4.7, "along c": "over 50"}, "electron_density_of_states_mass_mₑ": 8.1, "effective_density_of_conduction_states_at_300_K_per_cm3": 5.8e+20, "distance_to_the_next_conduction_band_of_its_spin_eV": 0.0, "hole_mass_mₑ": 32, "hole_masses_by_direction_mₑ": {"in the ab plane": 22, "along c": "over 50"}, "hole_density_of_states_mass_mₑ": 14, "effective_density_of_valence_states_at_300_K_per_cm3": 1.4e+21, "distance_to_the_next_valence_band_of_its_spin_eV": 0.0}, "ground_state": {"method": "r²SCAN+rVV10", "program": "dft", "energy_above_hull_meV_per_atom": 60, "magnetic_order": "antiferromagnetic"}, "notes_on_the_results": {"notes": ["Electrons: 4.66 mₑ in the ab plane and 81 along c, with a harmonic mean of 6.79. Their density-of-states mass, with all bands and valleys, is 8.12 mₑ. At the edge's own wavevector, the next band of its spin lies 0.02 eV higher. Among the states within 0.1 eV of the edge, that vertical distance falls to zero.", "Holes: 21.6 mₑ in the ab plane and 550 along c, with a harmonic mean of 31.7. Their density-of-states mass, with all bands and valleys, is 14.3 mₑ. Two bands of one spin meet at the edge, to within 5 meV.", "The gap of these bands, 0.34 eV, is well under HSE06's, 1.33, so their edges may be other states than the real ones, or have other shapes.", "The magnetic cell is twice as large as the crystal's primitive cell. That folds the bands, so the next band can be the same one, brought from another wavevector.", "The remaining notes are on the crystal's structure and ground state.", "In its magnetic order, a distortion strains the crystal by up to 1.3% and shifts atoms by up to 0.08 Å, which is averaged out in the structure that is given."], "on_the_method": {"known_error": "We have no test on magnets or on bands as narrow as its electrons' and holes', whose masses depend strongly on the functional, and whose real carriers often hop as small polarons."}}, "run_times": {"this_property": ["r²SCAN+rVV10 single point with band energies, 7 runs (36 atoms, 54 k-points, spin-polarised): from 98 s (bands at 22 k-points) to 6.1 min (bands at 160 k-points) on 16 vCPUs (Intel Xeon), summing to 32 min.", "BoltzTraP2, band interpolation and Boltzmann transport (36 atoms, 28 bands, 220 irreducible k-points): 7 s on 4 vCPUs (AMD EPYC).", "Together these used 8.6 vCPU-hours."]}}